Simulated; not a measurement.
{"formula": "Zr4N3S", "space_group": "P6_3/mmc", "property": "plasma frequency and Fermi velocity", "method": {"name": "r²SCAN", "program": "The DFT code and BoltzTraP2 26.3.1", "known_error": "In our tests on 28 metals, its plasma frequencies missed the measured ones by 13% in the median and were mostly too high, most of all in the magnets Fe and FeSn, at 1.7 and 2.6 times the measured."}, "notes": ["BoltzTraP2 interpolated the bands from 588 irreducible k-points. The sums over the Fermi surface are at 300 K, without spin–orbit coupling. The plasma frequency is Drude's, unscreened. All electrons are taken to have one mean free path λ, which isn't calculated. Correlations that make electrons heavier are left out."], "values": {"plasma_frequency_eV": 4.4, "rms_fermi_velocity_1e5_m_per_s": 5.68, "resistivity_times_mean_free_path_1e-16_ohm_m2": 15.3, "lowest_plasma_frequency_eV": 3.1, "highest_plasma_frequency_eV": 4.92, "resistivity_times_mean_free_path_along_best_axis_1e-16_ohm_m2": 12.4, "resistivity_times_mean_free_path_along_worst_axis_1e-16_ohm_m2": 29.3}, "structure": {"cell": {"a": 3.309, "c": 22.656}, "sites": [["Zr", "4e", 0, 0, 0.1693], ["Zr", "4f", "1/3", "2/3", 0.0595], ["N", "2a", 0, 0, 0], ["N", "4f", "1/3", "2/3", 0.6133], ["S", "2c", "1/3", "2/3", 0.25]], "relaxed_in": "r²SCAN", "starting_structure": "a calculated one from the Open Quantum Materials Database"}, "ground_state": {"method": "r²SCAN", "program": "dft", "energy_above_hull_meV_per_atom": 63, "magnetic_order": "none"}, "notes_on_the_results": {"notes": ["The plasma frequency is 4.92 eV in the ab plane and 3.10 along c, with a root mean square of 4.40. On their own k-mesh, these sums have 0.31 states per eV and atom at the Fermi level.", "The resistivity times λ is 12.4 × 10⁻¹⁶ Ω m² in the ab plane and 29.3 along c, with a harmonic mean of 15.3."]}, "run_times": {"this_property": ["r²SCAN single point with band energies, 7 runs (16 atoms, 288 k-points): from 11 s (bands at 88 k-points) to 28 s (bands at 320 k-points) on 16 vCPUs (AMD EPYC), summing to 2.3 min.", "BoltzTraP2, band interpolation and Boltzmann transport, 4 runs (16 atoms, 11 bands): from 6 s (48 irreducible k-points) to 8 s (588 irreducible k-points) on 4 vCPUs (AMD EPYC), summing to 30 s.", "Together these used 39 vCPU-minutes."]}}